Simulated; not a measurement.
{"formula": "Rb2LiScCl6", "space_group": "Fm-3m", "property": "Bader charges", "method": {"name": "r²SCAN+rVV10, with Bader's analysis of the density", "program": "our DFT code", "known_error": "In our tests on over 100 crystals, our DFT code's and VASP's mean charges of an element differed by 0.01 e in the median, and by about 0.3 e at most, in perchlorates, where our DFT code's match a calculation with all the electrons."}, "notes": ["A Bader charge is not an oxidation state: in a salt it's usually smaller, and in an alloy it also counts how the atoms share the space.", "Our own script averages the atoms' charges, and gives any maximum of the density on a bond between two like atoms of a non-metal or metalloid to those atoms.", "The remaining notes are on the crystal's structure and ground state.", "The gap of a halide in r²SCAN+rVV10 is typically 25 to 35% too narrow, by our tests."], "values": {"mean_charges_e": {"Rb": 0.88, "Li": 0.92, "Sc": 2.02, "Cl": -0.78}, "mean_basin_volumes_Å3": {"Rb": 27.2, "Li": 3.6, "Sc": 9.4, "Cl": 30.5}}, "structure": {"cell": {"a": 10.005}, "sites": [["Rb", "8c", 0.25, 0.25, 0.25], ["Li", "4a", 0, 0, 0], ["Sc", "4b", 0.5, 0.5, 0.5], ["Cl", "24e", 0.2526, 0, 0]], "relaxed_in": "r²SCAN+rVV10", "starting_structure": "a calculated one from the Materials Project"}, "ground_state": {"method": "r²SCAN+rVV10", "program": "our DFT code", "energy_above_hull_meV_per_atom": 0, "magnetic_order": "none"}, "run_times": {"this_property": ["Our DFT code, r²SCAN+rVV10 single point with Bader charges (10 atoms, 6×6×6 k-mesh): 21 s on 4 vCPUs (Intel Xeon)."]}}